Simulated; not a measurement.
{"formula": "Tl2HgHfCl6", "space_group": "R3", "property": "relaxed structure and formation energy", "method": {"name": "r²SCAN+rVV10", "program": "our DFT code"}, "notes": ["The values with spin–orbit coupling rest on a further run, with no atom moved. All the others leave it out. In our tests on six compounds, our DFT code and VASP differed by 0.01 eV per atom on average in the coupling's effect on the formation energy.", "The hull is built from a list of measured and predicted phases of these elements, in the same method. Most of those were relaxed by a learned potential and then loosely by DFT, which in a few left the potential's cell as it was.", "In our tests the cohesive energies of 22 transition metals missed by 0.4 eV per atom on average, and a compound carries its elements' errors in proportion.", "Without spin–orbit coupling, which lowers free atoms of Tl, Pb, Bi and Po, the cohesive energy is too high.", "A label such as Tl1 counts that element's sites, in the structure's order.", "Our list of phases has no other structure of this formula, so none was compared.", "The gap of a halide in r²SCAN+rVV10 is typically 25 to 35% too narrow, by our tests.", "With spin–orbit coupling a gap in r²SCAN+rVV10 is usually too narrow, so it needn't be nearer the real one than the gap without."], "caution": "Some of these results are doubtful; see the notes after them.", "structure": {"cell": {"a": 7.042, "c": 22.915}, "sites": [["Tl", "3a", 0, 0, 0], ["Tl", "3a", 0, 0, 0.4559], ["Hg", "3a", 0, 0, 0.151], ["Hf", "3a", 0, 0, 0.6257], ["Cl", "9b", 0.1145, 0.7916, 0.5633], ["Cl", "9b", 0.1276, 0.3435, 0.3541]], "relaxed_in": "r²SCAN+rVV10", "before_relaxation": {"source": "a calculated one from the Alexandria database", "space_group": "R3", "cell": {"a": 7.809, "c": 21.513}, "sites": [["Tl", "3a", 0, 0, 0], ["Tl", "3a", 0, 0, 0.4705], ["Hg", "3a", 0, 0, 0.1647], ["Hf", "3a", 0, 0, 0.6586], ["Cl", "9b", 0.0365, 0.7651, 0.59], ["Cl", "9b", 0.0883, 0.3951, 0.3898]]}}, "values": {"formation_energy_eV_per_atom": -1.549, "energy_above_hull_meV_per_atom": 104, "cohesive_energy_eV_per_atom": 3.55, "band_gap_eV": 3.7, "gap_is_direct": false, "least_direct_gap_eV": 3.73, "density_g_per_cm3": 5.06, "volume_Å3_per_atom": 32.8, "magnetic_order": "none", "formation_energy_with_spin_orbit_eV_per_atom": -1.501, "band_gap_with_spin_orbit_eV": 3.51, "least_direct_gap_with_spin_orbit_eV": 3.55, "dimensions_of_bonding": 3, "is_polar": true, "nearest_neighbours_Å": {"Hf–Cl": 2.45, "Tl–Cl": 3.15, "Tl–Hg": 3.46}, "neighbours": {"Tl1": "6 Cl (3 at 3.18 and 3 at 3.25 Å) and 1 Hg at 3.46 Å [3 more Cl at 3.86 Å]", "Tl2": "6 Cl (3 at 3.15 and 3 at 3.17 Å)", "Hg": "1 Tl at 3.46 Å", "Hf": "6 Cl (3 at 2.45 and 3 at 2.46 Å) [HfCl₆ octahedron]", "Cl1": "1 Hf at 2.46 Å and 2 Tl at 3.17 and 3.18 Å", "Cl2": "1 Hf at 2.45 Å and 2 Tl at 3.15 and 3.25 Å"}, "shortest_distances_of_other_pairs_Å": {"Tl–Hf": 3.89}, "lowest_mixture_of_other_formulas": [{"formula": "Tl2HfCl6", "space_group": "P2_1/c", "share_of_atoms": 0.9, "formation_energy_eV_per_atom": -1.836, "structure_is_from": "Alexandria"}, {"formula": "Hg", "share_of_atoms": 0.1}], "energy_above_that_mixture_meV_per_atom": 104}, "notes_on_the_results": {"notes": ["DFT reaches this structure both by itself and after a learned potential has taken the relaxation's first steps. No distortion of lower symmetry was looked for, except any that an order of spins or orbitals brings, so the crystal may be unstable against one.", "The crystal's relaxation moved far from the starting structure.", "Through its 6 Cl, Tl1 shares edges with 3 Hf, and corners with 6 Tl (Tl–Cl–Tl 101 to 168°). Through its 6 Cl, Tl2 shares a face with 1 Hf, and corners with 6 Tl (Tl–Cl–Tl 101 to 168°) and 3 Hf. Through its 6 Cl, Hf shares a face with 1 Tl, edges with 3 Tl, and corners with 3 Tl. That count leaves out Hg.", "The formation energy is relative to hcp Tl, solid Hg, hcp Hf and Cl₂ molecules.", "No moments survive from a start with parallel spins.", "The band gap is indirect, from a point near k = (0, 0, 0.71) to Γ. At their nearest, the two edges' k-points lie 0.19 Å⁻¹ apart. The least direct gap lies at a point near k = (0, 0, 0.5). Here k is in the reciprocal axes of the conventional cell."], "on_the_method": {"known_error": "On compounds with a large volume per atom in our tests, it missed measured formation enthalpies by 0.06 eV per atom and volumes by 1.7% on average. Its competing phases and elements may have used any of our builds. Put on one zero, their energies agreed within 0.13 meV per atom in nine of ten, but about one magnetic run in fifty ended in another state."}}, "run_times": {"relaxation_and_ground_state": ["The learned potential PET-MAD, first guess at the structure, which DFT may not use (10 atoms): 12 s on 4 vCPUs (AMD EPYC).", "Our DFT code, r²SCAN+rVV10 single point, 3 runs (10 atoms): from 10 s (25 k-points) to 15 s (3×3×3 k-mesh, spin-polarised) on 4 vCPUs (Intel Xeon), summing to 38 s.", "Our DFT code, r²SCAN+rVV10 relaxation, 3 runs (10 atoms): from 11 s (25 k-points, 2 steps) to 30 s (16 k-points, 10 steps) on 4 vCPUs (Intel Xeon), summing to 69 s.", "Our DFT code, r²SCAN+rVV10 relaxation (10 atoms, 162 k-points, 2 steps): 8 s on 16 vCPUs (AMD EPYC).", "Our DFT code, r²SCAN+rVV10 single point with band energies, 2 runs (10 atoms, 32 k-points): 16 s (bands at 51 k-points) and 17 s (bands at 56 k-points) on 16 vCPUs (Intel Xeon).", "Our DFT code, r²SCAN+rVV10+SOC single point with band energies, 2 runs (10 atoms, 25 k-points): 19 s (bands at 12 k-points) and 22 s (with a search for the band edges over many further k-points) on 16 vCPUs (Intel Xeon).", "Together these used 30 vCPU-minutes."]}}